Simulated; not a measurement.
{"formula": "Y2ZnPdO6", "space_group": "P2_1/c", "property": "electric field gradients and quadrupole couplings", "method": {"name": "r²SCAN", "program": "dft", "known_error": "In our tests on 74 crystals, 83 quadrupole couplings of various elements lay typically 10% from the measured ones, and within 25% four times in five, though small ones can be far off."}, "notes": ["The gradients are for atoms at rest. Vzz is the tensor's principal value of largest size. A coupling is the size of eQVzz/h, for the isotope's tabulated quadrupole moment Q (Stone, IAEA, INDC(NDS)-0833, 2021). A site's number counts its element's sites in the structure's order.", "The remaining notes are on the crystal's structure and ground state.", "The gap of an oxide of Zn, Cd, In or tetravalent Sn in r²SCAN is often half the real one."], "caution": "Some of these results are doubtful; see the notes after them.", "structure": {"cell": {"a": 5.298, "b": 5.687, "c": 9.269, "beta": 124.82}, "sites": [["Y", "4e", 0.2715, 0.0766, 0.749], ["Zn", "2a", 0, 0, 0], ["Pd", "2d", 0.5, 0, 0.5], ["O", "4e", 0.1323, 0.0454, 0.2529], ["O", "4e", 0.249, 0.6895, 0.0583], ["O", "4e", 0.3796, 0.1988, 0.0614]], "relaxed_in": "r²SCAN", "starting_structure": "a calculated one from the Alexandria database"}, "values": {"sites": {"Y": {"Vzz_1e21_V_per_m2": -8.29, "asymmetry": 0.49}, "Zn": {"Vzz_1e21_V_per_m2": -1.6, "asymmetry": 0.87, "Vzz_axis": "towards a neighbouring O", "isotope": "67Zn", "quadrupole_coupling_size_MHz": 4.72, "highest_NQR_line_MHz": 1.27}, "Pd": {"Vzz_1e21_V_per_m2": null}, "O1": {"Vzz_1e21_V_per_m2": 11.8, "asymmetry": 0.2, "isotope": "17O", "quadrupole_coupling_size_MHz": 7.3, "highest_NQR_line_MHz": 2.17}, "O2": {"Vzz_1e21_V_per_m2": 11.9, "asymmetry": 0.08, "isotope": "17O", "quadrupole_coupling_size_MHz": 7.35, "highest_NQR_line_MHz": 2.2}, "O3": {"Vzz_1e21_V_per_m2": 12.2, "asymmetry": 0.11, "isotope": "17O", "quadrupole_coupling_size_MHz": 7.58, "highest_NQR_line_MHz": 2.27}}}, "ground_state": {"method": "r²SCAN", "program": "dft", "energy_above_hull_meV_per_atom": 24, "magnetic_order": "none"}, "notes_on_the_results": {"notes": ["In 10²¹ V/m², Vzz comes out as +1.6 (asymmetry 0.75) at Pd. That isn't given as a value, since it's what is left of large parts that cancel, on which our codes have disagreed.", "Where the asymmetry is near 1, Vzz's sign and axis say little."]}, "run_times": {"this_property": ["r²SCAN single point with electric field gradients (20 atoms, 180 k-points): 10 s on 16 vCPUs (AMD EPYC)."]}}